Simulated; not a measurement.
{"formula": "La2Mg2Al15", "space_group": "R-3m", "property": "orbital make-up of the electronic states", "method": {"name": "r²SCAN, with Löwdin's projections of the states", "program": "our DFT code", "known_error": "In our tests on 61 crystals, our DFT code and VASP agreed within 0.05 eV on a centre and 1 point on a share nine times in ten, but another choice of orbitals often changes a share by 10 to 60% of itself, and typically moves a centre by 0.1 eV, or by 0.3 for an early metal's d and 0.7 for a metal's p."}, "notes": ["Our DFT code projects the states on free atoms' orbitals, made orthogonal by Löwdin's method, and our own script averages over energy, so counts and shares are approximate.", "A shell's centre is the mean energy of the middle 80% of its filled states, over all its element's atoms, and its marks are the means around their 10% and 90% points. Its count includes its share of the bonds, so a formally empty shell has one too.", "Energies are from the Fermi level, and states are counted down to −12 eV, or −17 for La 5d and Al 3p. A shell may have gaps between its marks, so its centre is a mean and needn't be a level. Weight in a distant band can pull a mark far out, and the centre too.", "Densities of states are of both spins, and are converged to about 5%, except beside narrow peaks and in dips. Those at the Fermi level are averaged over about 0.1 eV, so beside a steep edge they take in its tail.", "The rest of the states lies in shells that aren't named, such as most elements' outer s, or in no orbital, as between the atoms. Most metals' empty p shells aren't projected on, so their neighbours' counts and shares take in part of that weight.", "The d shell of La is wide enough to take in part of the neighbours' states, so its weight in the filled states and at the Fermi level can be too high.", "The f shell of La is empty in the free atom, so its count is mixed in from other states, and its weight in the filled states and at the Fermi level depends much on the projection."], "values": {"filled_shells": {"La 5d": {"electrons_per_atom": 2.3, "centre_eV": -2.44, "lower_mark_eV": -6.1, "upper_mark_eV": -0.4}, "La 4f": {"electrons_per_atom": 0.2, "centre_eV": -1.15, "lower_mark_eV": -3.7, "upper_mark_eV": -0.1}, "Al 3p": {"electrons_per_atom": 2.2, "centre_eV": -3.85, "lower_mark_eV": -8.0, "upper_mark_eV": -0.8}}, "states_at_the_fermi_level_per_eV_per_atom": 0.47, "mean_states_per_eV_per_atom_in_ranges_from_the_fermi_level": {"−1.5 to 0 eV": 0.39, "−0.3 to 0 eV": 0.44, "0 to 0.3 eV": 0.45, "0 to 1.5 eV": 0.49}, "shares_at_the_fermi_level_percent": {"Al 3p": 52, "La 5d": 17, "La 4f": 3, "the rest": 28}, "states_at_the_fermi_level_per_eV_per_atom_of_its_element": {"La 5d": 0.77, "La 4f": 0.16, "Al 3p": 0.31}}, "structure": {"cell": {"a": 9.483, "c": 13.825}, "sites": [["La", "6c", 0, 0, 0.3475], ["Mg", "6c", 0, 0, 0.1024], ["Al", "9d", 0.5, 0, 0.5], ["Al", "18f", 0.2931, 0, 0], ["Al", "18h", 0.1651, 0.8349, 0.4851]], "relaxed_in": "r²SCAN", "starting_structure": "a calculated one from the Alexandria database"}, "ground_state": {"method": "r²SCAN", "program": "our DFT code", "energy_above_hull_meV_per_atom": 6, "magnetic_order": "none"}, "notes_on_the_results": {"notes": ["Within 1.5 eV of the Fermi level the density of states, per eV and atom and averaged over about 0.1 eV, is highest (0.61) at the upper end of that range. Within 1.5 eV of the Fermi level it is lowest (0.29) at the lower end of that range."]}, "run_times": {"this_property": ["Our DFT code, r²SCAN single point with density of states (19 atoms, 5×5×5 k-mesh, 10×10×10 k-mesh for the density of states): 19 s on 16 vCPUs (AMD EPYC)."]}}